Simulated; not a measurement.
{"property": "migration barrier of a dopant or an impurity", "host": "Ni", "host_structure": "fcc", "guest": "Cr", "defect": "Cr on a site of Ni, paired with a vacancy of Ni", "definition": "The highest point of the lowest path that was found on which the guest can travel without end in at least one direction, counted from the defect's lowest form (a form is a relaxed local minimum). As for diffusion in equilibrium, the path needn't pass through that form, though a guest that starts there has to get out of it first. Only paths on which the vacancy stays within 3.5 Å of the guest's site count, so the path has any way that the vacancy needs round the guest as well as their exchange. It leaves out the energy to form the vacancy.", "method": "Plane-wave PAW DFT in our DFT code, on the host's r²SCAN lattice, with the supercell fixed and all atoms free. Forms were relaxed from many starts and joined by climbing-image elastic bands, in r²SCAN at 420 eV, in 108 sites with 2×2×2 k-points. In all it took 13 relaxations and 8 bands in r²SCAN. r²SCAN's barrier is from single points on the deciding structures, at 520 eV with 5×5×5 k-points. The moments were free, from one start in which none was reversed. There is no zero-point, thermal, spin–orbit or added dispersion term.", "known_errors": "r²SCAN missed 10 measured activation energies of solutes in Cu and Al by 0.23 eV on average (at worst 0.56 too low). No other host was checked. The search can miss a lower form or path. A second one, with other random starts and twice the effort, moved 3 of 97 barriers by over 0.1 eV. VASP, on the same structures, came within 0.02 eV of 18 r²SCAN barriers of closed-shell defects in hosts with a gap, on average, and 0.11 at worst.", "migration_barrier_eV": {"r2SCAN": 1.19}, "r2SCAN_barrier_is_for_travel": "in all three dimensions", "highest_hop_in_which_the_guest_moves": {"top_over_the_lowest_form_eV": {"r2SCAN": 0.84}, "top_over_its_own_lower_end_in_r2SCAN_as_relaxed_eV": 0.74}, "diffusion_by_thermal_vacancies": {"about": "The activation energy is the formation energy, less the binding (positive if they attract), plus the migration barrier, all in r²SCAN.", "r2SCAN_vacancy_formation_eV": 1.52, "r2SCAN_binding_of_the_lowest_pair_eV": -0.02, "r2SCAN_activation_energy_eV": 2.73}, "directions": {"about": "These are r²SCAN's as relaxed, and those by extent count from form A. Directions and planes are in the conventional cell, and stand for their equivalents, which together may span more dimensions than one path does. All but the lowest had a lighter search, and so are upper bounds.", "r2SCAN_barriers_by_extent_of_travel_eV": {"in all three dimensions": 1.15}}, "path": {"about": "Structures and energies here are r²SCAN's as relaxed, before the final single points, and energies count from form A. A letter stands for all of a form's copies by symmetry, and a hop may be taken either way. Up to five of the lowest forms are listed, with those on the path. Other atoms than those named may lie well off their sites.", "forms": {"A": {"r2SCAN_energy_eV": 0.0, "is": "Cr on a site of Ni, with a site of Ni empty 2.5 Å from its own. Nearest to the guest are 11 Ni at 2.43 to 2.57 Å."}, "B": {"r2SCAN_energy_eV": 0.04, "is": "Cr on a site of Ni, with a site of Ni empty 3.5 Å from its own. Nearest to the guest are 12 Ni at 2.47 to 2.48 Å."}}, "hops": [{"hop": 1, "between": ["A", "B"], "largest_moves": "Ni by 2.4 Å", "r2SCAN_energies_along_it_eV": [0.0, 0.26, 0.93, 1.15, 0.89, 0.28, 0.04], "is_the_highest": true, "its_moments_or_occupations_change_on_the_way": true}, {"hop": 2, "between": ["A", "A"], "largest_moves": "Cr by 2.2 Å", "r2SCAN_energies_along_it_eV": [0.0, 0.17, 0.59, 0.74, 0.56, 0.18, 0.0]}], "a_sequence_of_hops_that_repeats": [1, 1, 2], "at_the_highest_saddle": "Nearest to the guest are 12 Ni at 2.44 to 2.65 Å."}, "r2SCAN_as_relaxed_by_sites_in_the_supercell_eV": {"108": 1.15}, "structures": {"about": "The cells are the host's r²SCAN ones. The atoms are those within 4.5 Å of the guest, in Å from it, as r²SCAN relaxed them. The saddle needn't lie beside the lowest form.", "space_group": "Fm-3m (225)", "conventional_cell_ang": [[3.478, 0.0, 0.0], [0.0, 3.478, 0.0], [0.0, 0.0, 3.478]], "supercell_ang": [[0.0, -10.433, 0.0], [-10.433, 0.0, 0.0], [0.0, 0.0, -10.433]], "lowest_form": ["Cr 0.00 0.00 0.00", "Ni -1.67 -0.08 -1.77", "Ni 0.08 1.67 1.77", "Ni 0.08 1.67 -1.77", "Ni -1.67 -0.08 1.77", "Ni -1.67 -1.82 0.00", "Ni 1.82 1.67 0.00", "Ni 1.83 -0.08 -1.74", "Ni 1.83 -0.08 1.74", "Ni 0.08 -1.83 -1.74", "Ni 0.08 -1.83 1.74", "Ni 1.82 -1.82 0.00", "Ni -3.34 -0.06 0.00", "Ni 0.06 3.34 0.00", "Ni 0.09 -0.09 -3.48", "Ni 0.09 -0.09 3.48", "Ni 3.56 -0.09 0.00", "Ni 0.09 -3.56 0.00", "Ni -3.36 1.65 -1.72", "Ni -1.65 3.36 -1.72", "Ni -3.36 1.65 1.72", "Ni -1.65 3.36 1.72", "Ni -1.65 1.65 -3.48", "Ni -1.65 1.65 3.48", "Ni 1.83 3.39 -1.74", "Ni -3.39 -1.83 -1.74", "Ni 1.83 3.39 1.74", "Ni -3.39 -1.83 1.74", "Ni 1.84 1.65 -3.48", "Ni -1.65 -1.84 -3.48", "Ni 1.84 1.65 3.48", "Ni -1.65 -1.84 3.48", "Ni 3.57 1.65 -1.73", "Ni -1.65 -3.57 1.73", "Ni 3.57 1.65 1.73", "Ni -1.65 -3.57 -1.73", "Ni 1.83 -1.83 -3.47", "Ni 1.83 -1.83 3.47", "Ni 1.83 -3.57 -1.74", "Ni 3.57 -1.83 -1.74", "Ni 1.83 -3.57 1.74", "Ni 3.57 -1.83 1.74"], "highest_saddle": ["Cr 0.00 0.00 0.00", "Ni 1.73 1.72 0.00", "Ni -1.68 -0.07 1.77", "Ni -1.68 -0.07 -1.77", "Ni -1.68 -1.82 0.00", "Ni 0.09 1.64 -1.89", "Ni 0.09 1.64 1.89", "Ni 1.81 -0.08 -1.75", "Ni 1.81 -0.08 1.75", "Ni 0.07 -1.83 1.74", "Ni 0.07 -1.83 -1.74", "Ni 1.80 -1.82 0.00", "Ni -0.84 2.52 0.00", "Ni -3.36 -0.05 0.00", "Ni 0.07 -0.11 -3.50", "Ni 0.07 -0.11 3.50", "Ni 3.53 -0.08 0.00", "Ni 0.07 -3.58 0.00", "Ni -3.38 1.66 1.73", "Ni -3.38 1.66 -1.73", "Ni 1.78 3.39 -1.73", "Ni 1.78 3.39 1.73", "Ni -1.68 1.64 3.51", "Ni -1.68 1.64 -3.51", "Ni -3.40 -1.82 1.73", "Ni -3.40 -1.82 -1.73", "Ni -1.69 3.42 -1.88", "Ni -1.69 3.43 1.88", "Ni -1.67 -1.83 -3.47", "Ni -1.67 -1.83 3.47", "Ni 3.54 1.66 -1.72", "Ni 3.54 1.66 1.72", "Ni 1.84 1.65 -3.50", "Ni 1.84 1.65 3.50", "Ni -1.67 -3.58 -1.72", "Ni -1.67 -3.58 1.72", "Ni 1.81 -1.83 -3.47", "Ni 1.81 -1.83 3.47", "Ni 3.55 -1.82 1.73", "Ni 3.55 -1.82 -1.73", "Ni 1.80 -3.57 -1.73", "Ni 1.80 -3.57 1.73"]}, "warnings_in_any_run_including_those_set_aside": {"cutoff_below_recommended": "The cutoff of 420 eV is below the recommended 500 eV.", "neb_electronic_states": "The barrier may be based on energies from two different electronic states."}, "run_times": ["a stretch of the search, which is many r²SCAN relaxations and elastic bands, in our DFT code (107 atoms): 6,562 s on 32 vCPUs (AMD EPYC).", "r²SCAN single point, at the higher cutoff and on the finer mesh, in our DFT code, 4 runs (107 atoms): 181 to 220 s each on 16 vCPUs (AMD EPYC).", "r²SCAN single point, at the higher cutoff and on the finer mesh, in our DFT code, 8 runs (107 atoms): 837 to 1,852 s each on 32 vCPUs (AMD EPYC, Intel Xeon).", "r²SCAN relaxation and single point of a cell without the pair, in our DFT code, 3 runs (107 to 108 atoms): 285 to 493 s each on 16 vCPUs (AMD EPYC).", "r²SCAN relaxation and single point of a cell without the pair, in our DFT code, 6 runs (107 to 108 atoms): 727 to 1,675 s each on 32 vCPUs (AMD EPYC, Intel Xeon)."]}